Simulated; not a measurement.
{"formula": "PbF2", "space_group": "Fm-3m", "property": "the elastic constants, and the bulk, shear and Young's moduli", "method": {"name": "small strains, starting from the crystal as relaxed in optB88-vdW", "program": "VASP 6.6.1", "run_in": "optB88-vdW", "as_run": ["VASP strained the relaxed crystal, in optB88-vdW."], "in_general": "The cell is strained slightly along each independent direction, its atoms are relaxed, and the elastic constants are read from the stresses, in the ground state's own method and magnetic order. The moduli are Hill's means for a dense polycrystal at 0 K. They say how a perfect crystal gives at first, and nothing of when it yields or breaks. Our DFT code, VASP or ABINIT gives the forces and stresses, and our own scripts fit the constants to them. Outside our DFT code they also relax the atoms, and they correct VASP's stress for its cutoff."}, "notes": ["VASP strained the relaxed crystal, in optB88-vdW."], "values": {"bulk_modulus_in_GPa": 73, "shear_modulus_in_GPa": 22, "Young's_modulus_in_GPa": 61}, "structure": {"cell": {"a": 5.956}, "sites": [["Pb", "4a", 0, 0, 0], ["F", "8c", 0.25, 0.25, 0.25]], "relaxed_in": "optB88-vdW", "starting_structure": "a measured one from the Crystallography Open Database"}, "notes_on_the_results": {"notes": ["Elastic constants in GPa (atoms relaxed under strains of about 1%): C₁₁ = 107, C₁₂ = 55.7, C₄₄ = 20.6.", "A polycrystal, by Hill's mean: bulk modulus 72.8 GPa, shear modulus 22.5 GPa, Young's modulus 61.1 GPa, Poisson's ratio 0.36."]}, "run_times": {"this_calculation": ["The learned potential PET-OMat, finite-difference Hessian to precondition DFT's relaxation, 2 runs (3 atoms): 9 s each on 4 vCPUs (AMD EPYC).", "VASP, optB88-vdW relaxation in a fixed cell for the elastic constants, 2 runs (3 atoms, 7×7×7 k-mesh, 2 steps): 39 to 41 s each on 16 vCPUs (AMD EPYC).", "Together these used 23 vCPU-minutes."]}}